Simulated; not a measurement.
{"formula": "MoCrNiRu", "space_group": "Pmmm", "property": "altermagnetism and spin splitting", "method": {"name": "r²SCAN", "program": "dft", "known_error": "Its classing of a given order agreed with a second analysis for all 137 antiferromagnets in our tests, so it is as sure as the calculated order and structure."}, "notes": ["The remaining notes are on the crystal's structure and ground state.", "r²SCAN puts the magnetic metals Cr, Fe and Co too low in energy beside many of their compounds, so one that has been made can seem unstable, most of all where that element is among its competing phases.", "r²SCAN can give a metal moments that are too large, or that the real one lacks, and can choose the wrong order."], "structure": {"cell": {"a": 3.784, "b": 3.668, "c": 3.723}, "sites": [["Mo", "1a", 0, 0, 0], ["Cr", "1f", 0.5, 0.5, 0], ["Ni", "1d", 0.5, 0, 0.5], ["Ru", "1g", 0, 0.5, 0.5]], "relaxed_in": "r²SCAN", "starting_structure": "a calculated one from the Alexandria database"}, "values": {"is_altermagnet": false, "largest_spin_moment_within_a_sphere_μB": 1.84}, "ground_state": {"method": "r²SCAN", "program": "dft", "energy_above_hull_meV_per_atom": 109, "magnetic_order": "antiferromagnetic"}, "notes_on_the_results": {"notes": ["In the calculated order, spins are opposed in all of the Cr–Cr pairs at 3.67 Å and in all at 3.72 Å. The real crystal's pattern can be another.", "It isn't an altermagnet, since a translation takes one spin's atoms to the other's, which makes the two spins' bands the same at every k-point. None of the orders that were searched is one."]}}